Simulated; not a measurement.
{"formula": "Au5InGa", "space_group": "P4/mmm", "property": "electric field gradients and quadrupole couplings", "method": {"name": "r²SCAN", "program": "dft", "known_error": "These runs use's own PAW data, which differ from the ground state's."}, "notes": ["The gradients are for atoms at rest. Vzz is the tensor's principal value of largest size. A coupling is the size of eQVzz/h, for the isotope's tabulated quadrupole moment Q (Stone, IAEA, INDC(NDS)-0833, 2021). A site's number counts its element's sites in the structure's order.", "Spin–orbit coupling is left out, which can move the gradients at and beside Au and In. In our tests it moved some heavy elements' by next to nothing, and Bi's in Bi₂Se₃ by over half."], "caution": "Some of these results are doubtful; see the notes after them.", "values": {"sites": {"Au1": {"Vzz_1e21_V_per_m2": -8.17, "asymmetry": 0.0, "Vzz_axis": "along c", "isotope": "197Au", "quadrupole_coupling_size_MHz": 108, "highest_NQR_line_MHz": 54.0}, "Au2": {"Vzz_1e21_V_per_m2": -2.67, "asymmetry": 0.06, "Vzz_axis": "at right angles to c", "isotope": "197Au", "quadrupole_coupling_size_MHz": 35.3, "highest_NQR_line_MHz": 17.7}, "In": {"Vzz_1e21_V_per_m2": null}, "Ga": {"Vzz_1e21_V_per_m2": 3.51, "asymmetry": 0.0, "isotope": "69Ga", "quadrupole_coupling_size_MHz": 14.5, "highest_NQR_line_MHz": 7.27}}}, "structure": {"cell": {"a": 4.299, "c": 7.058}, "sites": [["Au", "1a", 0, 0, 0], ["Au", "4i", 0, 0.5, 0.2877], ["In", "1c", 0.5, 0.5, 0], ["Ga", "1d", 0.5, 0.5, 0.5]], "relaxed_in": "r²SCAN", "starting_structure": "a calculated one from the Alexandria database"}, "ground_state": {"method": "r²SCAN", "program": "dft", "energy_above_hull_meV_per_atom": 49, "magnetic_order": "none"}, "notes_on_the_results": {"notes": ["In 10²¹ V/m², Vzz comes out as −0.24 (asymmetry 0.00) at In. That isn't given as a value, since it changes much with the k-points.", "At Au2, a coarser mesh of k-points changes the gradient by 11%.", "By Löwdin's projections in the DFT code, Au1's d orbitals hold 9.75 electrons, and dxy + dx²−y² − (dxz + dyz)/2 − dz² is −0.03, with z along the axis of Vzz; Au2's d orbitals hold 9.70 electrons, and dxy + dx²−y² − (dxz + dyz)/2 − dz² is −0.10, with z along the axis of Vzz. These counts move charge from anions to cations, so they compare only between sites with like neighbours, and to about 0.03 electron. A positive imbalance makes Vzz more positive, but uneven p orbitals, which aren't counted, often outweigh it.", "The gradient at Au1 and Au2 is less sure than the known error says. Those of linear gold(I) were 11 to 38% too small, and those of square-planar gold(III) up to 1.9 mm/s off, most of all where the measured one is near zero.", "At Ga, a coarser mesh of k-points may change the gradient by up to a quarter, or by 0.04 × 10²¹ V/m² where it is small."]}, "run_times": {"this_property": ["r²SCAN single point with electric field gradients (7 atoms, 3,072 k-points): 28 s on 4 vCPUs (Intel Xeon).", "r²SCAN single point with electric field gradients on a coarser k-mesh as a check (7 atoms, 1,440 k-points): 20 s on 4 vCPUs (Intel Xeon).", "r²SCAN single point (7 atoms, 640 k-points): 26 s on 4 vCPUs (AMD EPYC).", "Together these used 4.9 vCPU-minutes."]}}